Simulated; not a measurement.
{"formula": "Y4GaTe3", "space_group": "P2/c", "property": "Bader charges", "method": {"name": "r²SCAN+rVV10, with Bader's analysis of the density", "program": "our DFT code", "known_error": "In our tests on over 100 crystals, our DFT code's and VASP's mean charges of an element differed by 0.01 e in the median, and by about 0.3 e at most, in perchlorates, where our DFT code's match a calculation with all the electrons."}, "notes": ["Sites are numbered by element in the order of the structure's list, and are given only where an element's atoms differ by 0.05 e or more.", "A Bader charge is not an oxidation state: in a salt it's usually smaller, and in an alloy it also counts how the atoms share the space.", "Our own script averages the atoms' charges, and gives any maximum of the density on a bond between two like atoms of a non-metal or metalloid to those atoms.", "Electrons between the atoms, as in an electride, count as an atom's unless the density has a maximum there.", "The values leave out spin–orbit coupling."], "structure": {"cell": {"a": 7.511, "b": 8.646, "c": 7.437, "beta": 109.29}, "sites": [["Y", "4g", 0.2266, 0.114, 0.0016], ["Y", "4g", 0.2334, 0.3538, 0.4813], ["Ga", "2e", 0, 0.1228, 0.25], ["Te", "2e", 0, 0.6217, 0.25], ["Te", "2f", 0.5, 0.3807, 0.25], ["Te", "2f", 0.5, 0.8748, 0.25]], "relaxed_in": "r²SCAN+rVV10", "starting_structure": "a calculated one from the Alexandria database"}, "values": {"mean_charges_e": {"Y": 1.66, "Ga": -2.22, "Te": -1.48}, "charges_of_unlike_sites_e": {"Te1": -1.5, "Te2": -1.44, "Te3": -1.49}, "mean_basin_volumes_Å3": {"Y": 17.2, "Ga": 36.3, "Te": 40.9}}, "ground_state": {"method": "r²SCAN+rVV10", "program": "our DFT code", "energy_above_hull_meV_per_atom": 0, "magnetic_order": "none"}, "run_times": {"this_property": ["Our DFT code, r²SCAN+rVV10 single point with Bader charges (16 atoms, 192 k-points): 29 s on 16 vCPUs (AMD EPYC)."]}}